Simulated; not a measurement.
{"step": "Al(C2H5)2I* → Al(C2H5)I* + C2H5*", "face": "θ-CuAl₂(101)", "about": "Part of a network of reactions for the thermal atomic layer deposition of CuAl2 on itself. The slab was cut from the crystal at rev-vdW-DF2's lattice (a = 6.044, c = 4.870 Å), and is 6.3 Å thick, with its lowest 42% of atoms held and Al and Cu outermost. In rev-vdW-DF2 its surface energy is 20% above that of the lowest face that was tried, (001), at chemical potentials midway between those of the film's equilibria with its two neighbouring solids. In rev-vdW-DF2's tests of this slab with Cl, CO and an adatom, a finer k-mesh than the energies' moved an energy of adsorption by up to 0.03 eV (2.5%), a wider cell (where the site was the same) by 0.01 eV (1.1%), and more held layers by 0.11 eV (10.4%), where the percentages are of those energies' mean size. By rev-vdW-DF2's static energies this ending would take up more Al even at the film's Al-poor limit, so a lone fragment here binds to a face that would probably be partly covered. The film is taken to be this form of the crystal, though it may grow in another, or be amorphous.", "method": "Plane-wave PAW DFT in our DFT code. rev-vdW-DF2 made the structures and vibrations, from starts that learned potentials proposed, and r²SCAN+rVV10, optB88-vdW and RPBE are single points on those structures. optB88-vdW is close kin to rev-vdW-DF2, so their agreement shows little, and RPBE has no dispersion, so it binds large fragments too weakly. A star marks what is adsorbed. Each fragment is alone in its cell on a clean face, where a film that grows is crowded and rough. Energies are electronic, with no zero-point energy unless they say so. The slab is Al48Cu24, with its lowest 30 atoms held, in a cell of 1.41 nm² by 25 Å, with a dipole correction. Its k-mesh is 2×2 shifted for structures and 3×3 shifted for energies, which are extrapolated from a Gaussian smearing of 0.2 eV. Each energy had a search for lower electronic states. rev-vdW-DF2's also tested for a magnet, and the other methods have spin only where it found one. Wavenumbers are with the slab held still, so by the reduced mass the stretch of a bond to one of its atoms is too low, by up to about half where that atom is much the lighter. Reactants and products are each at their lowest found, and apart, from runs that aren't among those timed here. Free molecules and solids were relaxed in rev-vdW-DF2 too, in cells and meshes of their own, and each method has one cutoff for them and the slab. Atoms count as bonded within 1.22 times the sum of their covalent radii plus 0.1 Å, and hollows of different stacking aren't told apart.", "search": "The learned potential PET-MAD began 18 scans and 40 guesses with the bonds half made, and refined the lowest, which it also tried at 24 other places. Another learned potential climbed from 32 copies of the lowest tops. A second search began from a low pose of Al(C2H5)2I* that DFT had relaxed, and DFT also tried pulling that apart. DFT tried 3 of the lowest paths, and a lower one may exist. Moves between sites and conformers are taken to be faster than the step. One calculator jumped between all these structures, which is the likely cause of any warning on its trajectory's energy.", "known_errors": ["Against 15 barriers of small molecules on Ru, Rh, Ir and NiAl, derived from measurements (three are those of functionals that match molecular beams, one of them RPBE), the mean absolute error was 0.41 eV (46% of the mean size) in rev-vdW-DF2, 0.50 (55%) in r²SCAN+rVV10, 0.35 (39%) in optB88-vdW and 0.16 (18%) in RPBE. On average rev-vdW-DF2 put the 7 from the gas 0.56 eV (77%) too low, the 5 splittings on the surface 0.29 eV (31%) too low and the 3 recombinations 0.28 eV (22%) too high. In rev-vdW-DF2, 29 differences between them of over 0.2 eV (0.87 on average) were 58% off, and 86% had the right sign. So rev-vdW-DF2 missed our pass mark (0.2 eV and 25%, with differences under 50% off and 85% right in sign). RPBE met it. Trends between faces are barely tested. No measured case had a halogen, a precursor or a large ligand, or was on Mo or a silicide.", "In all 26 whole reactions that were checked against tabulated enthalpies (of metal halides, carbonyls and RuO₄), all four methods put the way from the gaseous precursor to the film too far uphill, by a mean 1.6 to 1.9 eV a molecule (47% to 57% of the mean size). Their spread doesn't show this error, and how it's shared among the steps is unknown.", "A random 162 steps were searched again on PET-MAD alone, about three times as hard and from another seed. In rev-vdW-DF2 its top was over 0.1 eV lower (about 14% of a typical barrier) in 24, and that much higher in 11. Only 10 of the lower ones were converged saddles that lead to the products, and those were at most 0.5 eV lower.", "As a test of the program alone, VASP made r²SCAN+rVV10 single points on the same structures for 1099 steps of smaller fragments without spin. Its barriers differed from our DFT code's by a mean 0.004 eV (0.6% of their mean size), and by at most 0.03."], "outcome": "In DFT a rough band between a minimum of the reactants and one of the products showed no saddle above both, so the top is the highest minimum on it.", "top_above_the_reactants_eV": {"rev-vdW-DF2": 0.47, "r²SCAN+rVV10": 0.57, "optB88-vdW": 0.5, "RPBE": 0.44, "range": "0.13 eV, 26% of their mean size (0.10 eV without RPBE)"}, "top_above_the_free_molecule_eV": {"rev-vdW-DF2": -1.19, "r²SCAN+rVV10": -1.36, "optB88-vdW": -1.23, "RPBE": -0.12, "range": "1.24 eV, 127% of their mean size (0.17 eV without RPBE)", "signs": "agree"}, "reaction_energy_eV": {"rev-vdW-DF2": 0.08, "r²SCAN+rVV10": 0.04, "optB88-vdW": 0.11, "RPBE": -0.01, "range": "0.12 eV, of values near zero (0.07 eV without RPBE)", "signs": "too near zero to tell"}, "rates": {"about": "By transition-state theory, at kT/h over the highest in free energy of the top and the two sides, with no tunnelling, diffusion or count of equivalent paths. Where two fragments meet, a constant is per site, and is to be multiplied by both coverages. The adsorbate's atoms vibrate harmonically on a rigid slab, with imaginary modes and those under 50 cm⁻¹ raised to that, which understates the entropy of what is loosely bound.", "°C": [200, 300, 400], "forward": {"rev-vdW-DF2_zero_point_change_to_the_top_eV": 0.0, "rev-vdW-DF2_prefactor_over_the_top_at_300_°C_per_s": "3.9e+12", "log10_rate_constant_per_s": {"rev-vdW-DF2": [7.4, 8.4, 9.1], "r²SCAN+rVV10": [6.4, 7.5, 8.4], "optB88-vdW": [7.2, 8.2, 8.9], "RPBE": [7.8, 8.7, 9.4], "range": [1.4, 1.2, 1.0], "range_without_RPBE": [1.0, 0.9, 0.7]}}, "backward": {"rev-vdW-DF2_zero_point_change_to_the_top_eV": 0.0, "rev-vdW-DF2_prefactor_over_the_top_at_300_°C_per_s": "7.5e+12", "log10_rate_constant_per_s": {"rev-vdW-DF2": [8.6, 9.4, 10.0], "r²SCAN+rVV10": [7.2, 8.2, 9.0], "optB88-vdW": [8.7, 9.5, 10.0], "RPBE": [8.0, 8.9, 9.6], "range": [1.5, 1.3, 1.0], "range_without_RPBE": [1.5, 1.3, 1.0]}}, "from_the_gas": {"about": "Of an ideal gas that is trapped at every collision, and then either leaves or takes this step, on 15 sites a nm².", "collisions_per_site_and_s_at_10_Pa": [5500.0, 5000.0, 4600.0], "log10_chance_per_collision": {"rev-vdW-DF2": [0.0, 0.0, 0.0], "r²SCAN+rVV10": [0.0, 0.0, 0.0], "optB88-vdW": [0.0, 0.0, 0.0], "RPBE": [-3.6, -3.6, -3.6], "range": [3.6, 3.6, 3.6], "range_without_RPBE": [0.0, 0.0, 0.0]}}}, "in_rev-vdW-DF2": {"apart": {"Al(C2H5)2I*": "Al to 1 Al and 1 Cu; I to 1 Al and 1 Cu", "Al(C2H5)I*": "Al to 1 Al and 1 Cu; I to 1 Al", "C2H5*": "C to 1 Al"}, "along_the_path": {"before": {"eV_against_the_top_on_the_structures_mesh": -0.05, "parting_Al1–C2_Å": 2.22, "bonded": "Al to 1 Al and 1 Cu; C to 1 Al; I to 1 Al"}, "top": {"eV_against_the_top_on_the_structures_mesh": 0.0, "parting_Al1–C2_Å": 3.36, "bonded": "Al to 1 Al and 1 Cu; C to 1 Al; I to 1 Al"}, "after": {"eV_against_the_top_on_the_structures_mesh": 0.0, "parting_Al1–C2_Å": 3.36, "bonded": "Al to 1 Al and 1 Cu; C to 1 Al; I to 1 Al"}}, "at_the_top": {"bonds_to_the_slab_Å": {"Al1–Cu(s)": [2.31], "Al1–Al(s)": [3.14], "C2–Al(s)": [2.03], "I16–Al(s)": [2.9]}, "own_bonds_Å": {"C2–C5": 1.53, "Al1–C9": 1.98, "C9–C12": 1.53, "Al1–I16": 2.71}, "bader_charge_e": -0.34, "bader_charges_e": {"Al1": 1.74, "C2": -0.64, "C5": 0.03, "C9": -0.67, "C12": 0.04, "I16": -0.7}, "work_function_eV": {"clean": 4.6, "with_it": 4.38}, "d_band_centre_of_the_bonded_atoms_when_clean_eV": -3.3, "largest_move_of_a_slab_atom_Å": 0.26, "wavenumbers_cm-1": "18 27 42 51 60 73 77 89 105 124 146 193 212 223 230 316 419 563 571 590 864 899 921 931 974 988 1133 1162 1193 1211 1360 1366 1383 1387 1434 1442 1448 1456 2884 2900 2905 2924 2930 2938 2963 2967 2986 3003", "structure_Å": "Al1 0.00 0.00 1.85; C2 -0.17 3.35 1.96; H3 0.60 2.72 2.43; H4 0.34 4.31 1.75; C5 -1.35 3.58 2.92; H6 -2.08 4.28 2.49; H7 -1.01 4.01 3.88; H8 -1.89 2.65 3.15; C9 1.02 0.03 3.54; H10 1.93 0.61 3.32; H11 1.36 -1.01 3.69; C12 0.33 0.56 4.80; H13 1.00 0.50 5.68; H14 0.02 1.61 4.69; H15 -0.57 -0.03 5.05; I16 -2.39 -1.08 2.52; Cu(s) 0.51 0.38 -0.37; Al(s) -0.69 2.57 0.17; Al(s) -3.74 -1.16 -0.05"}}, "notes": ["Another path has a saddle in rev-vdW-DF2, at +0.05 eV from this top.", "No barrier was sought between the gas and its adsorbed state."], "doubts": ["Some of these results are doubtful; see the notes after them."], "notes_on_the_results": {"doubts": ["Al(C2H5)2I* is 0.25 eV higher in rev-vdW-DF2 in the lowest pose found with no bond past the usual limit."]}, "run_times": ["a search for a fragment's poses with the learned potential PET-MAD (88 atoms): 601 s on 16 vCPUs (AMD EPYC).", "a search for a step's saddles with the learned potential PET-MAD, 2 runs (88 atoms): 770 to 1,830 s each on 16 vCPUs (Intel Xeon).", "rev-vdW-DF2 search for a saddle and its ends in our DFT code, with the learned potential PET-MAD choosing the steps, 3 runs (88 atoms): 887 to 1,237 s each on 16 vCPUs (AMD EPYC, Intel Xeon).", "rev-vdW-DF2 relaxation of a slab in our DFT code (72 atoms): 53 s on 16 vCPUs (Intel Xeon).", "rev-vdW-DF2 single point on a slab in our DFT code, with a search for lower electronic states, 3 runs (72 to 88 atoms): 18 to 556 s each on 16 vCPUs (AMD EPYC, Intel Xeon).", "r²SCAN+rVV10 single point on a slab in our DFT code, with a search for lower electronic states, 2 runs (72 to 88 atoms): 188 to 322 s each on 16 vCPUs (AMD EPYC, Intel Xeon).", "optB88-vdW single point on a slab in our DFT code, with a search for lower electronic states, 2 runs (72 to 88 atoms): 32 to 110 s each on 16 vCPUs (Intel Xeon).", "RPBE single point on a slab in our DFT code, with a search for lower electronic states, 2 runs (72 to 88 atoms): 27 to 122 s each on 16 vCPUs (AMD EPYC, Intel Xeon).", "searches for saddles and their ends with a learned potential, and not DFT (88 atoms): 35 s on one shared H100.", "rev-vdW-DF2 force constants of an adsorbate by finite differences in our DFT code, 3 runs (88 atoms): 439 to 560 s each on 16 vCPUs (AMD EPYC)."]}